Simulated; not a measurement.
{"formula": "BaMgAl", "space_group": "Pnma", "property": "electric field gradients and quadrupole couplings", "method": {"name": "r²SCAN", "program": "dft", "known_error": "In our tests on 74 crystals, 83 quadrupole couplings of various elements lay typically 10% from the measured ones, and within 25% four times in five, though small ones can be far off."}, "notes": ["The gradients are for atoms at rest. Vzz is the tensor's principal value of largest size. A coupling is the size of eQVzz/h, for the isotope's tabulated quadrupole moment Q (Stone, IAEA, INDC(NDS)-0833, 2021)."], "caution": "Some of these results are doubtful; see the notes after them.", "values": {"sites": {"Ba": {"Vzz_1e21_V_per_m2": 8.75, "asymmetry": 0.59, "isotope": "137Ba", "quadrupole_coupling_size_MHz": 49.9, "highest_NQR_line_MHz": 26.4}, "Mg": {"Vzz_1e21_V_per_m2": 0.1, "asymmetry": 0.93, "isotope": "25Mg", "quadrupole_coupling_size_MHz": 0.489, "highest_NQR_line_MHz": 0.131}, "Al": {"Vzz_1e21_V_per_m2": 0.51, "asymmetry": 0.42, "Vzz_axis": "towards a neighbouring Mg", "isotope": "27Al", "quadrupole_coupling_size_MHz": 1.8, "highest_NQR_line_MHz": 0.523}}}, "structure": {"cell": {"a": 8.693, "b": 5.201, "c": 8.299}, "sites": [["Ba", "4c", 0.0016, 0.25, 0.1815], ["Mg", "4c", 0.1569, 0.25, 0.5809], ["Al", "4c", 0.3134, 0.25, 0.8997]], "relaxed_in": "r²SCAN", "starting_structure": "a calculated one from the Alexandria database"}, "ground_state": {"method": "r²SCAN", "program": "dft", "energy_above_hull_meV_per_atom": 65, "magnetic_order": "none"}, "notes_on_the_results": {"notes": ["By Löwdin's projections, Al's p orbital along the axis of Vzz holds 0.93 electrons, and the two across it 0.94 each on average. These counts move charge from anions to cations, so they compare only between sites with like neighbours, and to about 0.03 electron. In our tests an imbalance of under 0.2 electron followed the gradient poorly.", "At Ba and Mg, a coarser mesh of k-points may change the gradient by up to a quarter, or by 0.04 × 10²¹ V/m² where it is small.", "Where the asymmetry is near 1, Vzz's sign and axis say little."]}, "run_times": {"this_property": ["r²SCAN single point with electric field gradients (12 atoms, 480 k-points): 16 s on 16 vCPUs (Intel Xeon).", "r²SCAN single point with electric field gradients (12 atoms, 224 k-points): 27 s on 4 vCPUs (Intel Xeon).", "r²SCAN single point (12 atoms, 224 k-points): 45 s on 4 vCPUs (Intel Xeon).", "Together these used 9.1 vCPU-minutes."]}}